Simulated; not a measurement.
{"formula": "CsBe2UCl8", "space_group": "R-3", "property": "electric field gradients and quadrupole couplings", "method": {"name": "r²SCAN+U (U = 1 eV on uranium)", "program": "dft", "known_error": "In our tests on 74 crystals, none a known magnet or with a U, 83 quadrupole couplings lay typically 10% from the measured ones, but small ones can be far off, and in four salts with nearly degenerate d orbitals Fe's Mössbauer splittings were mostly 1.6 to 3 times too large."}, "notes": ["The gradients are for atoms at rest. Vzz is the tensor's principal value of largest size. A coupling is the size of eQVzz/h, for the isotope's tabulated quadrupole moment Q (Stone, IAEA, INDC(NDS)-0833, 2021). A site's number counts its element's sites in the structure's order.", "Spin–orbit coupling is left out, which can move the gradients at and beside U. In our tests it moved some heavy elements' by next to nothing, and Bi's in Bi₂Se₃ by over half.", "The gradients are those of the magnetic state, whose order, uneven filling of the orbitals or slight distortion can give a site a gradient or an asymmetry that the structure's symmetry forbids. Where it makes a site's atoms differ, the largest is given. An NQR line leaves out the hyperfine field of that order, which would split it.", "The remaining notes are on the crystal's structure and ground state.", "The ground state's moments on uranium are the spins alone, without the orbital moments that spin–orbit coupling brings. The real moments on uranium, and their order, may be quite different, or they may vanish.", "In our tests on UO₂, CeO₂ and CeF₃, the gap in r²SCAN+U was about 1 to 3 eV too narrow (against the measured gaps in Chen and Kaltsoyannis, J. Phys. Chem. C 126, 11426, 2022; Lukens et al., Chemical Science, 2023; and Itoh et al., Journal of Luminescence, 2009).", "With spin–orbit coupling a gap in r²SCAN+U is usually too narrow, so it needn't be nearer the real one than the gap without.", "r²SCAN+U can choose the wrong magnetic order, or give one to a crystal that really has none."], "caution": "The crystal's structure or ground state is in some doubt; see the notes after the results.", "structure": {"cell": {"a": 6.308, "c": 28.801}, "sites": [["Cs", "3a", 0, 0, 0], ["Be", "6c", 0, 0, 0.25], ["U", "3b", 0, 0, 0.5], ["Cl", "6c", 0, 0, 0.3171], ["Cl", "18f", 0.0129, 0.3127, 0.7761]], "relaxed_in": "r²SCAN+U (U = 1 eV on uranium)", "starting_structure": "a calculated one from the Alexandria database"}, "values": {"sites": {"Cs": {"Vzz_1e21_V_per_m2": 4.98, "asymmetry": 0.0, "isotope": "133Cs", "quadrupole_coupling_size_MHz": 0.413, "highest_NQR_line_MHz": 0.089}, "Be": {"Vzz_1e21_V_per_m2": -0.37, "asymmetry": 0.0, "isotope": "9Be", "quadrupole_coupling_size_MHz": 0.473, "highest_NQR_line_MHz": 0.236}, "U": {"Vzz_1e21_V_per_m2": null}, "Cl1": {"Vzz_1e21_V_per_m2": 9.82, "asymmetry": 0.0, "Vzz_axis": "along c (towards a neighbouring Be)", "isotope": "35Cl", "quadrupole_coupling_size_MHz": 19.4, "highest_NQR_line_MHz": 9.7}, "Cl2": {"Vzz_1e21_V_per_m2": 9.03, "asymmetry": 0.44, "Vzz_axis": "at 15° to its shortest bond (to Be)", "isotope": "35Cl", "quadrupole_coupling_size_MHz": 17.8, "highest_NQR_line_MHz": 9.21}}}, "ground_state": {"method": "r²SCAN+U", "program": "dft", "energy_above_hull_meV_per_atom": 44, "magnetic_order": "ferromagnetic", "kind_of_order_is_decided_in_this_method": false}, "notes_on_the_results": {"notes": ["In 10²¹ V/m², Vzz comes out as −4.48 (asymmetry 0.00) at U. That isn't given as a value, since the f shell may be partly filled, and this calculation can't be relied on for which of its orbitals are filled.", "By Löwdin's projections, Cl1's p orbital along the axis of Vzz holds 1.70 electrons, and the two across it 1.86 each on average; Cl2's p orbital along the axis of Vzz holds 1.67 electrons, and the two across it 1.85 each on average. These counts move charge from anions to cations, so they compare only between sites with like neighbours, and to about 0.03 electron. In our tests an imbalance of under 0.2 electron followed the gradient poorly.", "The remaining notes are on the crystal's structure and ground state.", "The magnetic order is undecided, since the lowest states are too close to rank with confidence.", "The electrons with a U may settle in several states, and this is the lowest that a search found in this cell."]}, "run_times": {"this_property": ["r²SCAN+U single point with electric field gradients (12 atoms, 196 k-points, spin-polarised): 34 s on 16 vCPUs (Intel Xeon).", "r²SCAN+U single point (12 atoms, 196 k-points, spin-polarised): 28 s on 16 vCPUs (Intel Xeon).", "Together these used 17 vCPU-minutes."]}}